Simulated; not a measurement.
{"formula": "Y3Rh2IrSn3", "space_group": "P-62m", "property": "Bader charges", "method": {"name": "r²SCAN, with Bader's analysis of the density", "program": "our DFT code", "known_error": "In our tests on over 100 crystals, our DFT code's and VASP's mean charges of an element differed by 0.01 e in the median, and by about 0.3 e at most, in perchlorates, where our DFT code's match a calculation with all the electrons."}, "notes": ["A Bader charge is not an oxidation state: in a salt it's usually smaller, and in an alloy it also counts how the atoms share the space.", "Our own script averages the atoms' charges, and gives any maximum of the density on a bond between two like atoms of a non-metal or metalloid to those atoms.", "Electrons between the atoms, as in an electride, count as an atom's unless the density has a maximum there.", "The values leave out spin–orbit coupling."], "values": {"mean_charges_e": {"Y": 1.68, "Rh": -1.58, "Ir": -1.63, "Sn": -0.09}, "mean_basin_volumes_Å3": {"Y": 15.3, "Rh": 25.9, "Ir": 24.1, "Sn": 22.7}}, "structure": {"cell": {"a": 7.416, "c": 3.987}, "sites": [["Y", "3f", 0.4047, 0, 0], ["Rh", "2d", "1/3", "2/3", 0.5], ["Ir", "1a", 0, 0, 0], ["Sn", "3g", 0.742, 0, 0.5]], "relaxed_in": "r²SCAN", "starting_structure": "a calculated one from the Open Quantum Materials Database"}, "ground_state": {"method": "r²SCAN", "program": "our DFT code", "energy_above_hull_meV_per_atom": 14, "magnetic_order": "none"}, "run_times": {"this_property": ["Our DFT code, r²SCAN single point with Bader charges (9 atoms, 637 k-points): 32 s on 4 vCPUs (AMD EPYC)."]}}